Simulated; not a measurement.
{"formula": "Sc3Pd3Zn2", "space_group": "P6_3/mcm", "property": "electric field gradients and quadrupole couplings", "method": {"name": "r²SCAN", "program": "our DFT code", "known_error": "In our tests on 74 crystals, 83 quadrupole couplings of various elements lay typically 10% from the measured ones, and within 25% four times in five, though small ones can be far off."}, "notes": ["The gradients are for atoms at rest. Vzz is the tensor's principal value of largest size. A coupling is the size of eQVzz/h, for the isotope's tabulated quadrupole moment Q (Stone, IAEA, INDC(NDS)-0833, 2021).", "The gradient at Pd is what is left of large parts that cancel. In our repeats of gradients over 0.3 × 10²¹ V/m² that passed our other checks, our DFT code's and VASP's sizes differed by over a quarter at 3 of 36 sites of Pd and 12 of 55 of Pt."], "caution": "Some of these results are doubtful; see the notes after them.", "structure": {"cell": {"a": 7.837, "c": 5.273}, "sites": [["Sc", "6g", 0.2615, 0, 0.25], ["Pd", "6g", 0.6036, 0, 0.25], ["Zn", "4d", "1/3", "2/3", 0]], "relaxed_in": "r²SCAN", "starting_structure": "a calculated one from the Alexandria database"}, "values": {"sites": {"Sc": {"Vzz_1e21_V_per_m2": 1.53, "asymmetry": 0.48, "Vzz_axis": "at right angles to c (towards a neighbouring Pd)", "isotope": "45Sc", "quadrupole_coupling_size_MHz": 8.13, "highest_NQR_line_MHz": 1.7}, "Pd": {"Vzz_1e21_V_per_m2": 6.93, "asymmetry": 0.03, "isotope": "105Pd", "quadrupole_coupling_size_MHz": 111, "highest_NQR_line_MHz": 33.2}, "Zn": {"Vzz_1e21_V_per_m2": 0.35, "asymmetry": 0.0, "isotope": "67Zn", "quadrupole_coupling_size_MHz": 1.02, "highest_NQR_line_MHz": 0.307}}}, "ground_state": {"method": "r²SCAN", "program": "our DFT code", "energy_above_hull_meV_per_atom": 77, "magnetic_order": "none"}, "notes_on_the_results": {"notes": ["At Pd and Zn, a coarser mesh of k-points may change the gradient by up to a quarter, or by 0.04 × 10²¹ V/m² where it is small."]}, "run_times": {"this_property": ["Our DFT code, r²SCAN single point with electric field gradients (16 atoms, 768 k-points): 27 s on 16 vCPUs (Intel Xeon).", "Our DFT code, r²SCAN single point with electric field gradients (16 atoms, 490 k-points): 50 s on 4 vCPUs (Intel Xeon).", "Together these used 11 vCPU-minutes."]}}